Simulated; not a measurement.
{"formula": "(NH4)2Ni(H2P2O7)2·2H2O", "space_group": "P-1", "property": "orbital make-up of the electronic states", "method": {"name": "r²SCAN+U+rVV10 (U = 2.4 eV on Ni), with Löwdin's projections of the states", "program": "our DFT code", "known_error": "In our tests on eleven compounds of Cr to Ni, VASP's U, which acts on other orbitals than our DFT code's, gave the d states 1 to 9 points more of the valence edge, in one made the lowest empty state another band's, and moved the d states' centre up by up to 0.4 eV and the anion's p down by up to 0.6 in the five where those were compared, while another choice of orbitals often changes a share by 10 to 60% of itself."}, "notes": ["Our DFT code projects the states on free atoms' orbitals, made orthogonal by Löwdin's method, and our own script averages over energy, so counts and shares are approximate.", "A shell's centre is the mean energy of the middle 80% of its filled states, over all its element's atoms, and its marks are the means around their 10% and 90% points. Its count includes its share of the bonds, so a formally empty shell has one too.", "What a shell has below the lowest energy that is counted, as in the 2s bands of N, O and F, is left out, so its count can be short.", "Energies are from the valence-band top, and states are counted down to −12 eV. A shell may have gaps between its marks, so its centre is a mean and needn't be a level. Weight in a distant band can pull a mark far out, and the centre too.", "The U lowers the filled states of the shell that it acts on and raises the empty ones, so these figures depend on its size.", "The shares of the highest filled and the lowest empty state are means over any states that are degenerate with them. Those within 0.3 eV can differ, since a flatter band nearby can outweigh that state.", "The rest of the states lies in shells that aren't named, such as most elements' outer s, or in no orbital, as between the atoms. Most metals' empty p shells aren't projected on, so their neighbours' counts and shares take in part of that weight.", "The remaining notes are on the crystal's structure and ground state.", "In our tests on oxides of divalent Mn or Ni, the gap in r²SCAN with a U was mostly too narrow, by up to 1.8 eV.", "r²SCAN+U+rVV10 can choose the wrong magnetic order, or give one to a crystal that really has none."], "caution": "The crystal's structure or ground state is in some doubt; see the notes after the results.", "structure": {"cell": {"a": 6.944, "b": 7.146, "c": 7.697, "alpha": 80.06, "beta": 68.91, "gamma": 87.64}, "sites": [["N", "2i", 0.4232, 0.7896, 0.1945], ["H", "2i", 0.1035, 0.2058, 0.6652], ["H", "2i", 0.123, 0.3402, 0.8029], ["H", "2i", 0.2493, 0.4756, 0.0424], ["H", "2i", 0.3215, 0.8921, 0.173], ["H", "2i", 0.3675, 0.6584, 0.1956], ["H", "2i", 0.4389, 0.79, 0.3225], ["H", "2i", 0.4031, 0.2165, 0.4385], ["H", "2i", 0.4348, 0.1827, 0.9114], ["Ni", "1a", 0, 0, 0], ["P", "2i", 0.1445, 0.2325, 0.2719], ["P", "2i", 0.2709, 0.7157, 0.7355], ["O", "2i", 0.0439, 0.2335, 0.7941], ["O", "2i", 0.097, 0.7301, 0.6403], ["O", "2i", 0.1829, 0.1096, 0.1215], ["O", "2i", 0.2078, 0.1528, 0.436], ["O", "2i", 0.2473, 0.5189, 0.8514], ["O", "2i", 0.2554, 0.4298, 0.176], ["O", "2i", 0.2616, 0.8786, 0.8372], ["O", "2i", 0.4659, 0.7321, 0.5506]], "relaxed_in": "r²SCAN+U+rVV10 (U = 2.4 eV on Ni)", "starting_structure": "a measured one from the Crystallography Open Database"}, "values": {"filled_shells": {"N 2p": {"electrons_per_atom": 4.2, "centre_eV": -6.97, "lower_mark_eV": -7.5, "upper_mark_eV": -4.6}, "H 1s": {"electrons_per_atom": 0.4, "centre_eV": -7.24, "lower_mark_eV": -8.4, "upper_mark_eV": -5.5}, "Ni 3d": {"electrons_per_atom": 8.2, "centre_eV": -1.69, "lower_mark_eV": -4.5, "upper_mark_eV": -0.2}, "P 3p": {"electrons_per_atom": 1.1, "centre_eV": -5.69, "lower_mark_eV": -9.3, "upper_mark_eV": -2.5}, "O 2p": {"electrons_per_atom": 5.0, "centre_eV": -3.36, "lower_mark_eV": -7.6, "upper_mark_eV": -0.9}}, "shares_within_0.3_eV_of_the_valence_band_top_percent": {"O 2p": 62, "Ni 3d": 35, "P 3p": 1, "the rest": 2}, "shares_within_0.3_eV_of_the_conduction_band_bottom_percent": {"Ni 3d": 85, "O 2p": 8, "P 3p": 2, "H 1s": 1, "the rest": 5}, "shares_of_the_highest_filled_state_percent": {"O 2p": 66, "Ni 3d": 30, "the rest": 3}, "shares_of_the_lowest_empty_state_percent": {"Ni 3d": 85, "O 2p": 6, "P 3p": 3, "H 1s": 1, "the rest": 5}, "other_spins_edge_below_the_valence_band_top_eV": 0.06, "other_spins_edge_above_the_conduction_band_bottom_eV": 0.57, "top_and_bottom_have_opposite_spins": true}, "ground_state": {"method": "r²SCAN+U+rVV10", "program": "our DFT code", "energy_above_hull_meV_per_atom": 0, "magnetic_order": "ferromagnetic", "kind_of_order_is_decided_in_this_method": false}, "notes_on_the_results": {"notes": ["The remaining notes are on the crystal's structure and ground state.", "Its volume ends 6% smaller than in the measured structure from which it began. The calculation leaves out thermal and zero-point expansion.", "The magnetic order is undecided, since the lowest states are too close to rank with confidence.", "The gap depends on the order: in r²SCAN+U+rVV10 and on the same k-points, another state, with opposed spins and no net moment, has a gap that is 0.06 eV wider."]}, "run_times": {"this_property": ["Our DFT code, r²SCAN+U+rVV10 single point with density of states (39 atoms, 4×4×4 k-mesh, 576-point k-mesh for the density of states, spin-polarised): 7.7 min on 16 vCPUs (AMD EPYC)."]}}